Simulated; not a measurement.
{"formula": "Sr2Zn17", "space_group": "R-3m", "property": "optical response and colour of a metal", "method": {"name": "r²SCAN", "program": "dft", "known_error": "In our tests on 21 metals, its reflectance near 633 nm missed the measured one by 4 percentage points in the median, but by 19 to 28 in copper, TiN and AuAl₂, and in an earlier test by 38 in VN."}, "notes": ["The spectrum is that of independent particles, without local fields or spin–orbit coupling. The free electrons' damping isn't calculated, but taken as 0.1 eV. The transitions between bands are smeared by 0.1 eV, and their lifetimes, which would smooth peaks and dips, are left out.", "A reflectance is a flat surface's at normal incidence, and the colour is that of its mirror reflection in daylight. They and ε are means over polarisations. The film is free-standing and has that mean ε, and the sunlight is AM1.5G. The sphere is far smaller than the wavelength, and a value for a range is a mean over photon energy. The dip is the lowest clear local minimum from 390 to 750 nm, and its place is only rough.", "The lowest plasmon is taken as the first energy at which ε₁ rises through zero with an ε₂ under 2, or under 5 if that zero is sharp. The strongest peak of energy loss can lie far higher. Over 8 eV ε₁ often grazes zero, so the plasmon can be many eV wide, and another zero could have counted. Its energy hasn't been tested against measurement."], "values": {"unscreened_plasma_energy_of_free_electrons_eV": 4.47, "polarisation_of_plasmon_and_onset": "none, as they are those of the mean ε", "lowest_plasmon_eV": 11.66, "interband_onset_eV": null, "reflectance_percent": {"450 nm": 72, "550 nm": 71, "633 nm": 69, "650 nm": 68}, "permittivity_at_633_nm": {"ε1": -13, "ε2": 33}, "dip_in_reflectance": {"wavelength_nm": 700, "reflectance_percent": 67}, "interband_ε2": {"0.5 eV": 144, "0.75 eV": 77, "1 eV": 44, "1.25 eV": 32, "1.5 eV": 33, "2 eV": 32, "3 eV": 13, "5 eV": 3.5}, "plasmonic_quality_−ε1/ε2_at_633_nm": 0.38, "colour_CIELAB": {"L*": 87, "a*": -1, "b*": -1, "C*": 1}, "sunlight_absorbed_by_an_opaque_piece_percent": 27, "daylight_through_a_10_nm_film_percent": 13, "width_of_hyperbolic_range_eV": 0.0, "absorption_of_a_small_sphere_in_water_um2_per_um3": {"400 to 700 nm": 9.5, "700 to 1350 nm": 3.6}, "mean_interband_ε2_from_800_to_2500_nm": 58}, "structure": {"cell": {"a": 9.068, "c": 13.224}, "sites": [["Sr", "6c", 0, 0, 0.3397], ["Zn", "6c", 0, 0, 0.0982], ["Zn", "9d", 0.5, 0, 0.5], ["Zn", "18f", 0.2887, 0, 0], ["Zn", "18h", 0.1657, 0.8343, 0.4896]], "relaxed_in": "r²SCAN", "starting_structure": "a calculated one from the Alexandria database"}, "ground_state": {"method": "r²SCAN", "program": "dft", "energy_above_hull_meV_per_atom": 42, "magnetic_order": "none"}, "notes_on_the_results": {"notes": ["With the transitions between bands, the lowest plasmon lies at 11.66 eV, where the mean ε₁ rises through zero and ε₂, with the free electrons' part, is 0.72.", "The mean ε₂ of the transitions between bands is already over 1 at 0.3 eV, the lowest energy that is looked at, so no onset is given. A clear window, in which it stays under 1 just above the plasmon, is looked for only where the plasmon lies under 5 eV.", "The absorption of a small sphere of it in water has no strong, clear peak between 0.5 and 5 eV, but rises to 112 μm² per μm³ by 5 eV. The sphere's plasmon needs ε₁ near −3.5 and a small ε₂."]}, "run_times": {"this_property": ["r²SCAN single point with independent-particle optics (19 atoms, 200 k-points, 217 bands, k·p interpolation between the k-points): 2.3 min on 4 vCPUs (AMD EPYC)."]}}